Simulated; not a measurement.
{"formula": "Ag2P3", "space_group": "C2/m", "property": "point defect", "of": {"defect": "S on P's site", "site": ["P", "8j", 0.1698, 0.3814, 0.6846]}, "method": {"name": "r²SCAN supercell at one k-point, searched from several starting structures in PBEsol, corrected for its size, and set against HSE06's band edges", "program": "VASP 6.6.1, with our DFT code for the band edges and the permittivity, and pydefect 0.10.1 for the correction", "known_error": "Twenty donors' levels were 0.15 eV from measured ones on average, but the seven deeper than 0.1 eV were 0.4 off and the worst 1.4; formation energies were 0.5 eV off for Schottky and Frenkel pairs, nearly all in halides, and a like calculation of neutral oxygen vacancies was 0.8 eV off."}, "values": {"host_band_gap_eV": 1.02, "stable_charges": [1, 0, -1], "transition_levels": [{"charges": "+1/0", "above_valence_band_eV": 0.9, "below_conduction_band_eV": 0.12}, {"charges": "0/-1", "above_valence_band_eV": 0.93, "below_conduction_band_eV": 0.09}], "formation_energy_with_fermi_level_at_valence_band_top_eV": {"+1": 0.42, "0": 1.32, "-1": 2.25}, "formation_energy_with_fermi_level_in_mid_gap_eV": 0.93, "growth_for_these_energies": {"favours_the_defect": "most", "chemical_potentials_from_elements_at_0_K_eV": {"S": -0.51, "P": -0.08}, "in_equilibrium_with": ["the phases into which the crystal would decompose, in its place", "elemental Ag", "solid Ag₃P₁₁ from the Materials Project", "solid Ag₃PS₄ from the Materials Project"]}, "unpaired_electrons": {"+1": 0, "0": 1, "-1": 0}}, "structure": {"cell": {"a": 5.984, "b": 14.839, "c": 4.681, "beta": 109.64}, "sites": [["Ag", "4e", 0.25, 0.25, 0], ["Ag", "4h", 0, 0.1007, 0.5], ["P", "4i", 0.32, 0, 0.0256], ["P", "8j", 0.1698, 0.3814, 0.6846]], "relaxed_in": "r²SCAN", "starting_structure": "a calculated one, made by putting other elements into a structure from the Materials Project or the Crystallography Open Database and relaxing it with the learned potential PET-OMat"}, "ground_state": {"method": "r²SCAN", "program": "our DFT code", "energy_above_hull_meV_per_atom": 14, "magnetic_order": "none"}, "notes_on_the_results": {"notes": ["Charges from +1 to −1 were calculated, in a supercell of 50 atoms whose images lie 9.8 Å apart. There, at one mean-value k-point, away from Γ, VASP relaxed 13 defect structures with PBEsol, and then, with r²SCAN, the best at each charge that the defect held. A relaxation stops, often at its first step in the second functional, once it is predicted to gain under 4 meV more in the first or 8 meV in the second, and that gain is counted. One that runs out of steps may have up to 50 meV left. The size correction (after Kumagai and Oba) uses a static permittivity of 13.4 to 17.9 by axis. Of two sites it is on the one that is lowest at a charge of +1, by 0.22 eV in PBEsol. Its other charges were started only there, and on another site its levels may differ.", "Aligned by the mean electrostatic potential, HSE06's valence-band top lies 0.35 eV below r²SCAN's, and its conduction-band bottom 0.06 eV above r²SCAN's, whose gap is 0.61 eV with the supercell's settings. Unless it is said below, a deep level stays put while those edges move, so its depth changes by that edge's shift.", "At a charge of +1, it has 2 P at 2.18 Å and 2 Ag at 2.46 to 2.54 Å, where P had 2 P at 2.18 to 2.21 Å and 2 Ag at 2.39 to 2.42 Å. At a charge of 0, with one unpaired electron and 38% of the atoms' spin on one P and one S, it has 2 P at 2.19 to 2.38 Å and 2 Ag at 2.45 to 2.49 Å, where P had 2 P at 2.18 to 2.21 Å and 2 Ag at 2.39 to 2.42 Å. At a charge of −1, it has 1 P at 2.13 Å and 2 Ag at 2.40 to 2.46 Å, where P had 2 P at 2.18 to 2.21 Å and 2 Ag at 2.39 to 2.42 Å (of which 1 P is now 2.72 Å away), and lies 0.4 Å off the site.", "These energies put the crystal 14 meV per atom above its competing phases of other formulas, which is within the functional's error, so it is taken as level with them, which narrows the chemical potentials' range or fixes them.", "The level (0/−1) lies so near the conduction-band bottom that the charge −1 may not be stable. The charge 0 is stable by only 0.02 eV, which is within this method's error, so it may not be stable at all. Only the nearest neighbours are listed, so longer bonds may be left out.", "The remaining notes are on the crystal's structure and ground state.", "At its size, the gap in r²SCAN is typically 20 to 40% too narrow, by our tests, and can be under half the real one."]}, "run_times": {"this_property": ["Our DFT code, r²SCAN single point (10 atoms, 48 k-points): 8 s on 4 vCPUs (Intel Xeon Platinum 8488C).", "Our DFT code, HSE06 single point with band energies (10 atoms, 81 k-points, bands at 8 k-points): 2.7 min on 16 vCPUs (Intel Xeon).", "Our DFT code, r²SCAN single point with band energies (10 atoms, 108 k-points, bands at 4 k-points): 3 s on one H100 GPU.", "Our DFT code, r²SCAN DFPT Γ-point phonons, permittivity and Born charges with their ground state (10 atoms, 135 k-points, further k-points of its own for the field's response): 67 s on 16 vCPUs (AMD EPYC).", "pydefect, finite-size charge corrections, 11 runs: 2 to 3 s each on 4 vCPUs (AMD EPYC), summing to 28 s.", "Its runs, timed or not, include those on the perfect crystal, and any on an element, but not those behind its hull of competing phases."]}}